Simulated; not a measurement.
{"formula": "MoS2", "space_group": "P6_3/mmc", "property": "band gap under pressure", "method": {"name": "r²SCAN+rVV10, from cells of slightly less and more volume with the shape and atoms relaxed, at 0 K", "program": "dft", "known_error": "In our tests of r²SCAN on nine mostly stiff crystals without moments, the gap's dE/d ln V was on average 1.0 eV from the measured one and its dE/dP 7 meV per GPa, though a soft crystal's error per GPa can be many times that."}, "notes": ["Its molecules, chains or layers are only weakly bound to one another, so the modulus, and any slope per GPa, is rough."], "caution": "Some of these results are doubtful; see the notes after them.", "structure": {"cell": {"a": 3.176, "c": 12.515}, "sites": [["Mo", "2b", 0, 0, 0.25], ["S", "4f", "1/3", "2/3", 0.1258]], "relaxed_in": "r²SCAN+rVV10", "starting_structure": "a calculated one from the Materials Project"}, "values": {"gap_slope_with_pressure_meV_per_GPa": null, "gap_slope_with_log_volume_eV": null, "least_direct_gap_slope_with_log_volume_eV": -0.43, "hydrostatic_bulk_modulus_GPa": 34.9}, "measured": ["Measured: bulk modulus 53.4 GPa (powder, energy-dispersive synchrotron XRD in a diamond anvil cell)."], "ground_state": {"method": "r²SCAN+rVV10", "program": "dft", "energy_above_hull_meV_per_atom": 5, "band_gap_eV": 1.04, "magnetic_order": "none"}, "notes_on_the_results": {"notes": ["With 2% less and more volume (steps of 0.02 in ln V), and the shape and atoms relaxed, the pressure changes by +0.81 and −0.59 GPa, which is a bulk modulus of 34.9 GPa. Each 1% of volume changes a by 0.07% and c by 0.86%.", "The r²SCAN+rVV10 gap changes by −61 meV when squeezed and by +50 meV when stretched. Those make no single slope. The squeezed side alone gives a dE/d ln V of 3.05 eV and the stretched side 2.49, and neither counts as a result.", "The least direct gap changes by +7 meV when squeezed and by −10 meV when stretched, so its dE/d ln V is −0.43 eV and its dE/dP is 12.4 meV per GPa.", "A slope of under 1 eV in the volume is within the method's error, so even its sign is unsure.", "The remaining notes are on the crystal's structure and ground state.", "The crystal lies 5 meV per atom above another structure of this formula, a measured one (COD 1531960) in space group P6_3/mmc too but with its atoms arranged differently.", "At its size, the gap in r²SCAN+rVV10 is typically 20 to 40% too narrow, by our tests, and can be under half the real one."]}, "run_times": {"this_property": ["r²SCAN+rVV10 relaxation in a fixed cell, 5 runs (6 atoms, 432 k-points): from 5 s (1 step) to 22 s (3 steps) on 4 vCPUs, summing to 53 s.", "r²SCAN+rVV10 single point with band energies, 3 runs (6 atoms, bands at 46 k-points): from 6 s to 7 s (both of those: 98 k-points) on 4 vCPUs (Intel Xeon), summing to 20 s.", "Together these used 4.9 vCPU-minutes."]}}